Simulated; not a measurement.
{"formula": "Ir4GeSi3", "space_group": "Pm", "property": "optical response and colour of a metal", "method": {"name": "r²SCAN", "program": "dft", "known_error": "In our tests on 21 metals, its reflectance near 633 nm missed the measured one by 4 percentage points in the median, but by 19 to 28 in copper, TiN and AuAl₂, and in an earlier test by 38 in VN."}, "notes": ["The spectrum is that of independent particles, without local fields or spin–orbit coupling. The free electrons' damping isn't calculated, but taken as 0.1 eV. The transitions between bands are smeared by 0.1 eV, and their lifetimes, which would smooth peaks and dips, are left out.", "A reflectance is a flat surface's at normal incidence, and the colour is that of its mirror reflection in daylight. They and ε are means over polarisations. The film is free-standing and has that mean ε, and the sunlight is AM1.5G. The sphere is far smaller than the wavelength, and a value for a range is a mean over photon energy. The dip is the lowest clear local minimum from 390 to 750 nm, and its place is only rough.", "The lowest plasmon is taken as the first energy at which ε₁ rises through zero with an ε₂ under 2, or under 5 if that zero is sharp. The strongest peak of energy loss can lie far higher. Over 8 eV ε₁ often grazes zero, so the plasmon can be many eV wide, and another zero could have counted. Its energy hasn't been tested against measurement."], "structure": {"cell": {"a": 5.542, "b": 3.358, "c": 6.247, "beta": 89.9}, "sites": [["Ir", "1a", 0, 0, 0], ["Ir", "1a", 0.4963, 0, 0.0842], ["Ir", "1b", 0.0036, 0.5, 0.6007], ["Ir", "1b", 0.4947, 0.5, 0.5063], ["Ge", "1a", 0.8142, 0, 0.3663], ["Si", "1a", 0.3173, 0, 0.7292], ["Si", "1b", 0.1852, 0.5, 0.2271], ["Si", "1b", 0.6801, 0.5, 0.8635]], "relaxed_in": "r²SCAN", "starting_structure": "a calculated one from the Open Quantum Materials Database"}, "values": {"unscreened_plasma_energy_of_free_electrons_eV": 4.32, "least_unscreened_plasma_energy_over_polarisations_eV": 2.36, "polarisation_of_plasmon_and_onset": "in the direction in which the crystal conducts best", "lowest_plasmon_eV": 22.52, "interband_onset_eV": null, "reflectance_percent": {"450 nm": 43, "550 nm": 37, "633 nm": 33, "650 nm": 33}, "permittivity_at_633_nm": {"ε1": 10, "ε2": 8.1}, "dip_in_reflectance": {"wavelength_nm": 660, "reflectance_percent": 33}, "interband_ε2": {"0.5 eV": 14, "0.75 eV": 8.0, "1 eV": 8.1, "1.25 eV": 7.5, "1.5 eV": 7.5, "2 eV": 7.9, "3 eV": 14, "5 eV": 12}, "colour_CIELAB": {"L*": 67, "a*": -1, "b*": -7, "C*": 7}, "sunlight_absorbed_by_an_opaque_piece_percent": 55, "daylight_through_a_10_nm_film_percent": 39, "width_of_hyperbolic_range_eV": 0.52, "absorption_of_a_small_sphere_in_water_um2_per_um3": {"400 to 700 nm": 7.9, "700 to 1350 nm": 7.6}, "mean_interband_ε2_from_800_to_2500_nm": 8.4}, "ground_state": {"method": "r²SCAN", "program": "dft", "energy_above_hull_meV_per_atom": 20, "magnetic_order": "none"}, "notes_on_the_results": {"notes": ["The free electrons' plasma energy is 4.32 eV (6.2 along b, 3.5 nearly perpendicular to the ab plane and 2.4 at 8° from a). The plasmon is given for light polarised in the direction in which the crystal conducts best. That polarisation's ε₁ first rises through zero at 1.69 eV, but with an ε₂ of 4.9 that is too damped to count as a plasmon. With such a loss a zero counts only if its width is under a fifth of its energy, and this one's width is 0.48 eV. The lowest zero that is sharp, or has little loss, is the plasmon at 22.52 eV.", "Up to 8 eV, the mean ε₂ of the transitions between bands has a local peak of 16 at 3.2 eV. For light polarised in the direction in which the crystal conducts best, the ε₂ of the transitions between bands is already over 1 at 0.3 eV, the lowest energy that is looked at, so no onset is given. A clear window, in which it stays under 1 just above the plasmon, is looked for only where the plasmon lies under 5 eV.", "At 633 nm, by axis, ε is 5.2 + 5.0i along b, 11 + 7.6i at 26° from a and 14 + 12i at 26° from c. Depending on the polarisation, the reflectance runs from 24 to 41%, a contrast of 17 points.", "Between 0.5 and 5 eV, a small sphere of it in water absorbs with its most prominent peak at 1.56 eV, where its cross-section for each volume is 14 μm² per μm³ and ε is −2.8 + 5.2i for the polarisation that absorbs most. By 5 eV that cross-section has risen further, to 29. The sphere's plasmon needs ε₁ near −3.5 and a small ε₂.", "From 0.93 eV to 1.45 eV the crystal is hyperbolic: ε₁ is negative for one polarisation and positive for another, and in both larger in size than ε₂. The loss matters least at 1.15 eV, where ε is −17 + 8.1i along b and 12 + 5.4i at 19° from a. Its lower end is set by the positive ε₁, and just beyond it ε is 7.8 + 8.0i at 44° from a. Its upper end is set by the negative ε₁, and just beyond it ε is −5.5 + 5.6i along b."]}, "run_times": {"this_property": ["r²SCAN single point with independent-particle optics (8 atoms, 512 k-points, 106 bands, k·p interpolation between the k-points): 2.2 min on 4 vCPUs (AMD EPYC)."]}}